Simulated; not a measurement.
{"formula": "Ba2Ag5In3", "space_group": "Ibam", "property": "Bader charges", "method": {"name": "r²SCAN, with Bader's analysis of the density", "program": "our DFT code", "known_error": "In our tests on over 100 crystals, our DFT code's and VASP's mean charges of an element differed by 0.01 e in the median, and by about 0.3 e at most, in perchlorates, where our DFT code's match a calculation with all the electrons."}, "notes": ["Sites are numbered by element in the order of the structure's list, and are given only where an element's atoms differ by 0.05 e or more.", "A Bader charge is not an oxidation state: in a salt it's usually smaller, and in an alloy it also counts how the atoms share the space.", "Our own script averages the atoms' charges, and gives any maximum of the density on a bond between two like atoms of a non-metal or metalloid to those atoms.", "Electrons between the atoms, as in an electride, count as an atom's unless the density has a maximum there."], "structure": {"cell": {"a": 11.395, "b": 13.644, "c": 6.783}, "sites": [["Ba", "8j", 0.2307, 0.1285, 0], ["Ag", "4a", 0, 0, 0.25], ["Ag", "8g", 0, 0.2862, 0.25], ["Ag", "8j", 0.1569, 0.3906, 0], ["In", "4b", 0.5, 0, 0.25], ["In", "8j", 0.0996, 0.8574, 0]], "relaxed_in": "r²SCAN", "starting_structure": "a calculated one from the Alexandria database"}, "values": {"mean_charges_e": {"Ba": 1.3, "Ag": -0.52, "In": 0.01}, "charges_of_unlike_sites_e": {"Ag1": -0.59, "Ag2": -0.43, "Ag3": -0.58, "In1": 0.07, "In2": -0.02}, "mean_basin_volumes_Å3": {"Ba": 28.4, "Ag": 25.8, "In": 25.9}}, "ground_state": {"method": "r²SCAN", "program": "our DFT code", "energy_above_hull_meV_per_atom": 39, "magnetic_order": "none"}, "run_times": {"this_property": ["Our DFT code, r²SCAN single point with Bader charges (20 atoms, 192 k-points): 37 s on 16 vCPUs (Intel Xeon)."]}}